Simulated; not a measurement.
{"formula": "CuInGa4Te8", "space_group": "P-42m", "property": "spin–orbit splittings at the band edges", "method": {"name": "r²SCAN with spin–orbit coupling", "program": "dft", "known_error": "In our tests on 11 semiconductors with no atom heavier than tellurium, r²SCAN's split-off energies were typically 5% under the measured ones (in Carrier and Wei, arXiv:cond-mat/0403409), while its gaps are usually too narrow, and its spin splittings have had only one test against measurement (Sakano et al., arXiv:1205.3005)."}, "notes": ["The bands, and so the gap, were made self-consistent with spin–orbit coupling, with no atom moved.", "Coordinates of k are in the reciprocal axes of the conventional cell.", "The remaining notes are on the crystal's structure and ground state.", "r²SCAN+rVV10 puts Cu's and Ag's filled d levels too high, so such a compound's gap is typically 0.6 to 1.1 eV too narrow, and can close.", "With spin–orbit coupling a gap in r²SCAN+rVV10 is usually too narrow, so it needn't be nearer the real one than the gap without."], "caution": "Some of these results are doubtful; see the notes after them.", "structure": {"cell": {"a": 5.932, "c": 12.141}, "sites": [["Cu", "1a", 0, 0, 0], ["In", "1b", 0.5, 0.5, 0.5], ["Ga", "4m", 0, 0.5, 0.2377], ["Te", "4n", 0.2207, 0.2207, 0.3743], ["Te", "4n", 0.2622, 0.2622, 0.8902]], "relaxed_in": "r²SCAN+rVV10", "starting_structure": "a calculated one, made by putting other elements into a structure from the Materials Project or the Crystallography Open Database and relaxing it with the learned potential PET-OMat"}, "values": {"r²SCAN_gap_without_the_coupling_eV": 0.63, "r²SCAN_gap_with_the_coupling_eV": 0.42, "valence_top_at": "Γ", "conduction_bottom_at": "near k = (0.5, 0.48, 0)", "valence_split_off_energy_eV": 0.52, "valence_spin_splitting_meV": 0, "valence_spin_splitting_coefficient_α_eV_Å": 0.24, "conduction_spin_splitting_meV": 30, "conduction_spin_splitting_coefficient_α_eV_Å": 0.7}, "ground_state": {"method": "r²SCAN+rVV10", "program": "dft", "energy_above_hull_meV_per_atom": 11, "magnetic_order": "none"}, "notes_on_the_results": {"notes": ["r²SCAN's gap with the coupling, 0.42 eV, is well under HSE06's with spin–orbit coupling, 0.78, which can make the spin splittings many times too large.", "Without the coupling, the valence edge at Γ has three levels within 284 meV. With it, the second pair of levels there lies 141 meV lower than the first, and the third 650 meV lower. That fits one threefold level which the crystal field has split, with a split-off energy of 521 meV, though the levels' orbitals weren't examined.", "Without the coupling, the conduction edge isn't a threefold level that lies clear of the other bands, so it gets no split-off energy.", "Spins at the valence edge: the band's two branches lie within 1 meV of each other. Near Γ they part by 2αk, with a linear coefficient α of 0.24 eV Å across [0 0 1] and next to nothing along it. The two branches carry next to no spin.", "Spins at the conduction edge: the band's two branches lie 30 meV apart. The edge lies 0.022 Å⁻¹ from M, where time reversal makes them meet, and 6.9 meV lower than the band there. Near M they part by 2αk, with a linear coefficient α of 0.70 eV Å across [0 0 1] and next to nothing along it. The two branches carry next to no spin. What they have is about 3% of a full spin, and its share on one axis, 50%, doesn't count."]}, "run_times": {"this_property": ["r²SCAN single point, 2 runs (14 atoms): 15 s (32 k-points) and 30 s (100 k-points) on 4 vCPUs (AMD EPYC).", "r²SCAN single point with band energies (14 atoms, 64 k-points, bands at 58 k-points): 24 s on 16 vCPUs (AMD EPYC).", "r²SCAN single point with band energies (14 atoms, 64 k-points, bands at 23 k-points): 48 s on 4 vCPUs (AMD EPYC).", "r²SCAN+SOC single point with band energies (14 atoms, 75 k-points, with a search for the band edges over many further k-points): 88 s on 16 vCPUs (AMD EPYC).", "Together these used 36 vCPU-minutes."]}}